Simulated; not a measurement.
{"formula": "RbTl2VI6", "space_group": "R3", "property": "magnetic ordering temperature, exchange couplings and magnons", "method": {"name": "r²SCAN+U+rVV10 (U = 1 eV on V) fit to collinear orders' energies, with a classical Monte Carlo", "program": "The DFT code and UppASD 6.0.2", "known_error": "On oxides and fluorides with a U it was mostly too low, and came within a quarter of the measured ordering temperature for 7 of 9 in our first test but only 1 of 11 in a second, where it gave 0.1 to 2 times the measured one, and it was far too high for a ferromagnetic iodide."}, "notes": ["The couplings are from the energies of collinear orders, with the relaxed crystal held. 10 runs were made, in cells of up to 40 atoms. The k-meshes have 12 to 25 points.", "The Curie–Weiss temperature is much rougher than an ordering temperature, and can have the wrong sign where couplings compete.", "A coupling's neighbours are the number of such pairs that an atom of its first site has, on average.", "With the same couplings, quantum spins S would have mean-field and Curie–Weiss temperatures (S + 1)/S times as large as these classical ones.", "With a U the couplings and magnons may still be too strong. Classical spins order too low, which can hide that in the temperature.", "The values leave out spin–orbit coupling.", "The remaining notes are on the crystal's structure and ground state.", "In our tests on five chlorides and bromides, the gap in r²SCAN with a U was up to 1.5 eV too narrow.", "With spin–orbit coupling a gap in r²SCAN+U+rVV10 is usually too narrow, so it needn't be nearer the real one than the gap without.", "r²SCAN+U+rVV10 can choose the wrong magnetic order, or give one to a crystal that really has none."], "caution": "Some of these results are doubtful; see the notes after them.", "values": {"curie_temperature_K": 7.4, "mean_field_temperature_K": 9.4, "curie_weiss_temperature_K": 9.4, "model_keeps_the_order": true, "magnon_bandwidth_meV": 3.3, "mean_spins_with_what_they_induce_μB": {"V": 2.0}, "chief_couplings": [{"pair": "V–V", "distance_Å": 8.38, "neighbours": 6, "J_meV": 0.26}, {"pair": "V–V", "distance_Å": 8.52, "neighbours": 6, "J_meV": 0.15}]}, "structure": {"cell": {"a": 8.523, "c": 20.355}, "sites": [["Rb", "3a", 0, 0, 0], ["Tl", "3a", 0, 0, 0.2006], ["Tl", "3a", 0, 0, 0.7203], ["V", "3a", 0, 0, 0.5089], ["I", "9b", 0.0118, 0.741, 0.59], ["I", "9b", 0.0809, 0.3808, 0.0988]], "relaxed_in": "r²SCAN+U+rVV10 (U = 1 eV on V)", "starting_structure": "a calculated one from the Alexandria database"}, "ground_state": {"method": "r²SCAN+U+rVV10", "program": "dft", "energy_above_hull_meV_per_atom": 80, "magnetic_order": "ferromagnetic"}, "notes_on_the_results": {"notes": ["They are fitted to E = −Σ J e·e over pairs of unit vectors, so a positive J favours parallel spins. There are 2 couplings, out to 8.5 Å, which take in those of longer bonds. The fit misses the energies by 0.03 meV per spin, where those energies span 1.6 meV per spin. So large a misfit could hide weak couplings that matter, so the results are rough.", "All of one atom's couplings add up to: V +2.44 meV.", "In the model this order is stable against every small turn, so no spiral, canting or other order lies lower.", "The order's stiffness depends on distant couplings, which stand in for all longer ones, so the Monte Carlo's figure is rough.", "The magnons are from linear spin-wave theory without anisotropy, and the stiffness D of ħω = Dq² is 28 meV Å², the geometric mean of three principal values that run from 25 to 36. That is an exchange stiffness A of 0.05 pJ/m. But the long waves depend too much on distant couplings for that to be given as a value.", "The remaining notes are on the crystal's structure and ground state.", "The spins lie 8.4 Å or more apart and hardly couple, so they would be paramagnetic at all but the lowest temperatures."]}, "run_times": {"this_property": ["r²SCAN+U+rVV10 single point, 10 runs (spin-polarised): from 19 s (20 atoms, 25 k-points) to 1.9 min (40 atoms, 12 k-points) on 16 vCPUs (Intel Xeon), summing to 9.7 min.", "UppASD, classical Heisenberg Monte Carlo temperature scan with the model's ground state and spin waves (1 spin and 6 couplings per cell, supercells of some thousands of spins): 14 s on 16 vCPUs (Intel Xeon).", "Together these used 2.6 vCPU-hours."]}}